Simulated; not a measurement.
{"formula": "K2Mn3F8", "space_group": "C2/m", "property": "magnetic ordering temperature, exchange couplings and magnons", "method": {"name": "r²SCAN+U (U = 1.7 eV on Mn) fit to collinear orders' energies, with a classical Monte Carlo", "program": "The DFT code and UppASD 6.0.2", "known_error": "On oxides and fluorides with a U it was mostly too low, and came within a quarter of the measured ordering temperature for 7 of 9 in our first test but only 1 of 11 in a second, where it gave 0.1 to 2 times the measured one, and it was far too high for a ferromagnetic iodide."}, "notes": ["These values belong to the calculated collinear order, which may well not be the real one, and another order would have others.", "The couplings are from the energies of collinear orders, with the relaxed crystal held. 25 runs were made, in cells of up to 26 atoms. The k-meshes have 24 to 48 points.", "The Curie–Weiss temperature is much rougher than an ordering temperature, and can have the wrong sign where couplings compete.", "A coupling's neighbours are the number of such pairs that an atom of its first site has, on average.", "With the same couplings, quantum spins S would have mean-field and Curie–Weiss temperatures (S + 1)/S times as large as these classical ones.", "With a U the couplings and magnons may still be too strong. Classical spins order too low, which can hide that in the temperature.", "An element's sites are numbered as they come in the structure.", "The remaining notes are on the crystal's structure and ground state.", "In our tests on five chlorides and bromides, the gap in r²SCAN with a U was up to 1.5 eV too narrow. We have tested no fluoride, whose gap may be several eV too narrow.", "r²SCAN+U can choose the wrong magnetic order, or give one to a crystal that really has none."], "caution": "Some of these results are doubtful; see the notes after them.", "structure": {"cell": {"a": 12.371, "b": 6.632, "c": 5.585, "beta": 110.02}, "sites": [["K", "4i", 0.2777, 0, 0.8362], ["Mn", "2a", 0, 0, 0], ["Mn", "4h", 0, 0.2597, 0.5], ["F", "4i", 0.0921, 0, 0.4069], ["F", "4i", 0.3966, 0, 0.5348], ["F", "8j", 0.0976, 0.2159, 0.8861]], "relaxed_in": "r²SCAN+U (U = 1.7 eV on Mn)", "starting_structure": "a calculated one from the Alexandria database"}, "values": {"curie_temperature_K": 6.7, "mean_field_temperature_K": 16, "curie_weiss_temperature_K": 16, "model_keeps_the_order": true, "magnon_bandwidth_meV": 3.2, "spin_wave_stiffness_meV_Å2": 1.2, "exchange_stiffness_pJ_per_m": 0.03, "mean_spins_with_what_they_induce_μB": {"Mn1": 5.0, "Mn2": 5.0}, "chief_couplings": [{"pair": "Mn2–Mn2", "distance_Å": 3.19, "neighbours": 1, "J_meV": 2.16}, {"pair": "Mn2–Mn2", "distance_Å": 3.44, "neighbours": 1, "J_meV": 0.28}, {"pair": "Mn2–Mn2", "distance_Å": 5.59, "neighbours": 2, "J_meV": 0.01}, {"pair": "Mn2–Mn2", "distance_Å": 6.19, "neighbours": 2, "J_meV": -0.01}, {"pair": "Mn2–Mn2", "distance_Å": 6.43, "neighbours": 2, "J_meV": 0.0}, {"pair": "Mn2–Mn2", "distance_Å": 6.56, "neighbours": 2, "J_meV": -0.06}, {"pair": "Mn2–Mn2", "distance_Å": 6.63, "neighbours": 2, "J_meV": -0.04}, {"pair": "Mn2–Mn2", "distance_Å": 6.77, "neighbours": 2, "J_meV": 0.0}, {"pair": "Mn2–Mn2", "distance_Å": 7.02, "neighbours": 4, "J_meV": 0.0}, {"pair": "Mn1–Mn2", "distance_Å": 3.28, "neighbours": 4, "J_meV": 0.97}, {"pair": "Mn1–Mn2", "distance_Å": 5.65, "neighbours": 4, "J_meV": 0.02}, {"pair": "Mn1–Mn2", "distance_Å": 6.06, "neighbours": 4, "J_meV": 0.0}, {"pair": "Mn1–Mn1", "distance_Å": 5.59, "neighbours": 2, "J_meV": 0.03}, {"pair": "Mn1–Mn1", "distance_Å": 7.02, "neighbours": 4, "J_meV": 0.0}]}, "ground_state": {"method": "r²SCAN+U", "program": "dft", "energy_above_hull_meV_per_atom": 49, "magnetic_order": "ferromagnetic", "kind_of_order_is_decided_in_this_method": false}, "notes_on_the_results": {"notes": ["They are fitted to E = −Σ J e·e over pairs of unit vectors, so a positive J favours parallel spins. There are 15 couplings, out to 7.0 Å, which take in those of longer bonds. Of the couplings, 1 is too small to tell from none, and taken as none. The fit misses the energies by 0.00 meV per spin, where those energies span 4.0 meV per spin.", "All of one atom's couplings add up to: Mn1 +4.03, Mn2 +4.22 meV.", "In the model this order is stable against every small turn, so no spiral, canting or other order lies lower.", "In one direction its order has next to no stiffness, since its layers or chains are hardly coupled or since couplings cancel, and a lone layer or chain of such spins never quite orders. So the Monte Carlo's figure is only an estimate: the temperature at which the order spreads across the finite sample that was simulated, or across one of its layers. Whether and where the real crystal orders would depend on its anisotropy and on quantum fluctuations, which are left out.", "The magnons are from linear spin-wave theory without anisotropy. Their stiffness is the geometric mean of three principal values that run from 0.12 to 4.0 meV Å².", "The remaining notes are on the crystal's structure and ground state.", "The magnetic order is undecided, since the lowest states are too close to rank with confidence.", "The gap depends on the order: in r²SCAN+U and on the same k-points, another state, with opposed spins and no net moment, has a gap that is 0.23 eV wider."]}, "run_times": {"this_property": ["r²SCAN+U single point, 3 runs (13 atoms, 48 k-points, spin-polarised): 16 to 25 s each on 4 vCPUs (Intel Xeon), summing to 59 s.", "r²SCAN+U single point, 22 runs (26 atoms, 24 k-points, spin-polarised): 6 to 22 s each on 16 vCPUs, summing to 5.0 min.", "UppASD, classical Heisenberg Monte Carlo temperature scan with the model's ground state and spin waves (3 spins and 33 couplings per cell, supercells of some thousands of spins): 26 s on 16 vCPUs (AMD EPYC).", "Together these used 91 vCPU-minutes."]}}